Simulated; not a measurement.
{"formula": "CuRhS2", "space_group": "R-3m", "property": "effective masses", "method": {"name": "r²SCAN without spin–orbit coupling or phonons, as the bare bands' conductivity masses, averaged over each edge's carriers at 300 K", "program": "The DFT code and BoltzTraP2 26.3.1", "known_error": "We have no test on the edges of a gap that may lie between d levels, whose masses depend strongly on the functional."}, "notes": ["A carrier's mass is the harmonic mean over directions.", "The distance to the next band is the least at one k-point, among the states within 0.1 eV of the edge.", "Coordinates of k are in the reciprocal axes of the conventional cell.", "The remaining notes are on the crystal's structure and ground state.", "r²SCAN puts Cu's and Ag's filled d levels too high, so such a compound's gap is typically 0.6 to 1.1 eV too narrow, and can close."], "caution": "Some of these results are doubtful; see the notes after them.", "structure": {"cell": {"a": 3.55, "c": 19.954}, "sites": [["Cu", "3a", 0, 0, 0], ["Rh", "3b", 0, 0, 0.5], ["S", "6c", 0, 0, 0.1068]], "relaxed_in": "r²SCAN", "starting_structure": "a calculated one from the Alexandria database"}, "values": {"electron_mass_mₑ": 0.36, "electron_masses_by_direction_mₑ": {"in the ab plane": 0.38, "along c": 0.31}, "electron_density_of_states_mass_mₑ": 1.2, "effective_density_of_conduction_states_at_300_K_per_cm3": 3.4e+19, "conduction_bottom_at": "near k = (0, 0.3, 0.88)", "distance_to_the_next_conduction_band_eV": 1.78, "hole_mass_mₑ": 1.1, "hole_masses_by_direction_mₑ": {"in the ab plane": 1.7, "along c": 0.59}, "hole_density_of_states_mass_mₑ": 5.4, "effective_density_of_valence_states_at_300_K_per_cm3": 3.1e+20, "valence_top_at": "near k = (0.17, 0, 1.17)", "distance_to_the_next_valence_band_eV": 0.0}, "ground_state": {"method": "r²SCAN", "program": "dft", "energy_above_hull_meV_per_atom": 47, "magnetic_order": "none"}, "notes_on_the_results": {"notes": ["The gap of these bands, 0.89 eV, is well under HSE06's with spin–orbit coupling, 1.65, but HSE06 can overstate the gaps of such compounds, so either may be the nearer."]}, "run_times": {"this_property": ["r²SCAN single point with band energies, 6 runs (4 atoms, 196 k-points): from 5 s (bands at 2 k-points) to 11 s (bands at 320 k-points) on 4 vCPUs (AMD EPYC), summing to 52 s.", "BoltzTraP2, band interpolation and Boltzmann transport (4 atoms, 3 bands, 602 irreducible k-points): 13 s on 4 vCPUs (AMD EPYC).", "Together these used 4.3 vCPU-minutes."]}}